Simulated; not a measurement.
{"formula": "MgRh2Pt", "space_group": "Imma", "property": "relaxed structure and formation energy", "method": {"name": "r²SCAN", "program": "dft", "known_error": "On alloys and other crystals with few anions or none in our tests, it missed measured formation enthalpies by 0.05 eV per atom and volumes by 1.5% on average. Its competing phases and elements may have used any of our builds. Put on one zero, their energies agreed within 0.13 meV per atom in nine of ten, but about one magnetic run in fifty ended in another state."}, "notes": ["A learned potential took the relaxation's first steps, and DFT finished it. No distortion of lower symmetry was looked for, except any that an order of spins or orbitals brings, so the crystal may be unstable against one.", "The values with spin–orbit coupling rest on a further run, with no atom moved. All the others leave it out.", "The hull is built from a list of measured and predicted phases of these elements, in the same method. Most of those were relaxed by a learned potential and then loosely by DFT, which in a few left the potential's cell as it was.", "In our tests the cohesive energies of 22 transition metals missed by 0.4 eV per atom on average, and a compound carries its elements' errors in proportion.", "The states at the Fermi level are averaged over about 0.1 eV.", "A label such as Rh1 counts that element's sites, in the structure's order.", "The formation energy is relative to hcp Mg, fcc Rh and fcc Pt.", "Our list of phases has no other structure of this formula, so none was compared."], "values": {"formation_energy_eV_per_atom": -0.396, "energy_above_hull_meV_per_atom": 59, "cohesive_energy_eV_per_atom": 4.96, "band_gap_eV": 0.0, "states_at_fermi_level_per_eV_per_atom": 0.74, "unenhanced_sommerfeld_coefficient_mJ_per_K2_per_mol_of_atoms": 1.75, "density_g_per_cm3": 12.21, "volume_Å3_per_atom": 14.46, "magnetic_order": "none", "formation_energy_with_spin_orbit_eV_per_atom": -0.39, "band_gap_with_spin_orbit_eV": 0.0, "states_at_fermi_level_with_spin_orbit_per_eV_per_atom": 0.75, "dimensions_of_bonding": 3, "is_polar": false, "nearest_neighbours_Å": {"Mg–Pt": 2.72, "Mg–Rh": 2.72, "Rh–Rh": 2.72}, "neighbours": {"Mg": "6 Rh (4 at 2.72 and 2 at 2.75 Å), 4 Pt at 2.72 Å and 2 Mg at 2.77 Å [cuboctahedron]", "Rh1": "4 Mg at 2.72 Å, 4 Rh at 2.72 Å and 4 Pt (2 at 2.75 and 2 at 2.77 Å) [cuboctahedron]", "Rh2": "6 Rh (4 at 2.72 and 2 at 2.77 Å), 4 Pt at 2.72 Å and 2 Mg at 2.75 Å [cuboctahedron]", "Pt": "4 Mg at 2.72 Å and 8 Rh (4 at 2.72, 2 at 2.75 and 2 at 2.77 Å) [cuboctahedron]"}, "shortest_distances_of_other_pairs_Å": {"Pt–Pt": 3.79}, "lowest_mixture_of_other_formulas": [{"formula": "MgPt", "space_group": "P4/mmm", "share_of_atoms": 0.5, "formation_energy_eV_per_atom": -0.912, "structure_is_by_analogy": true}, {"formula": "Rh", "share_of_atoms": 0.5}], "energy_above_that_mixture_meV_per_atom": 59}, "structure": {"cell": {"a": 5.546, "b": 7.589, "c": 5.497}, "sites": [["Mg", "4c", 0.25, 0.25, 0.25], ["Rh", "4a", 0, 0, 0], ["Rh", "4d", 0.25, 0.25, 0.75], ["Pt", "4b", 0, 0, 0.5]], "relaxed_in": "r²SCAN", "before_relaxation": {"source": "a calculated one from the Alexandria database", "space_group": "Imma", "cell": {"a": 5.601, "b": 7.623, "c": 5.572}, "sites": [["Mg", "4c", 0.25, 0.25, 0.25], ["Rh", "4a", 0, 0, 0], ["Rh", "4d", 0.25, 0.25, 0.75], ["Pt", "4b", 0, 0, 0.5]]}}, "notes_on_the_results": {"notes": ["No lower state came from starting with parallel or opposed spins."]}, "run_times": {"relaxation_and_ground_state": ["The learned potential PET-MAD, first guess at the structure, which DFT may not use (8 atoms): 16 s on 4 vCPUs (AMD EPYC).", "r²SCAN single point, 11 runs (8 atoms): from 11 s (300 k-points, light settings) to 38 s (9×9×9 k-mesh) on 4 vCPUs (Intel Xeon), summing to 4.5 min.", "r²SCAN single point, 5 runs (spin-polarised, light settings): from 6 s (8 atoms, 300 k-points) to 25 s (16 atoms, 150 k-points) on 16 vCPUs, summing to 76 s.", "r²SCAN relaxation, 2 runs (8 atoms): 4 s (7×7×7 k-mesh, 4 steps) and 17 s (9×9×9 k-mesh, 5 steps) on 16 vCPUs.", "r²SCAN single point with band energies (8 atoms, 7×7×7 k-mesh, bands at 280 k-points): 13 s on 16 vCPUs (Intel Xeon).", "r²SCAN single point with density of states (8 atoms, 6×6×6 k-mesh, 12×12×12 k-mesh for the density of states): 25 s on 16 vCPUs (Intel Xeon).", "r²SCAN+SOC single point with density of states (8 atoms, 6×6×6 k-mesh, 12×12×12 k-mesh for the density of states): 31 s on 16 vCPUs (Intel Xeon).", "Together these used 63 vCPU-minutes."]}}